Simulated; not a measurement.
{"formula": "Pd2Pt5Cu", "space_group": "I4/mmm", "property": "relaxed structure and formation energy", "method": {"name": "r²SCAN", "program": "dft", "known_error": "On alloys and other crystals with few anions or none in our tests, it missed measured formation enthalpies by 0.05 eV per atom and volumes by 1.5% on average. Its competing phases and elements may have used any of our builds. Put on one zero, their energies agreed within 0.13 meV per atom in nine of ten, but about one magnetic run in fifty ended in another state."}, "notes": ["A learned potential took the relaxation's first steps, and DFT finished it. No distortion of lower symmetry was looked for, except any that an order of spins or orbitals brings, so the crystal may be unstable against one.", "The values with spin–orbit coupling rest on a further run, with no atom moved. All the others leave it out.", "The hull is built from a list of measured and predicted phases of these elements, in the same method. Most of those were relaxed by a learned potential and then loosely by DFT, which in a few left the potential's cell as it was.", "In our tests the cohesive energies of 22 transition metals missed by 0.4 eV per atom on average, and a compound carries its elements' errors in proportion.", "The states at the Fermi level are averaged over about 0.1 eV.", "A label such as Pt1 counts that element's sites, in the structure's order.", "The formation energy is relative to fcc Pd (ferromagnetic in r²SCAN, unlike the real metal; the moments lower that metal by about 10 meV per Pd atom), fcc Pt and fcc Cu.", "Our list of phases has no other structure of this formula, so none was compared."], "structure": {"cell": {"a": 3.876, "c": 15.698}, "sites": [["Pd", "4e", 0, 0, 0.2471], ["Pt", "2a", 0, 0, 0], ["Pt", "8g", 0, 0.5, 0.1215], ["Cu", "2b", 0, 0, 0.5]], "relaxed_in": "r²SCAN", "before_relaxation": {"source": "a calculated one from the Alexandria database", "space_group": "I4/mmm", "cell": {"a": 3.913, "c": 15.877}, "sites": [["Pd", "4e", 0, 0, 0.2473], ["Pt", "2a", 0, 0, 0], ["Pt", "8g", 0, 0.5, 0.1215], ["Cu", "2b", 0, 0, 0.5]]}}, "values": {"formation_energy_eV_per_atom": -0.095, "energy_above_hull_meV_per_atom": 0, "cohesive_energy_eV_per_atom": 5.16, "band_gap_eV": 0.0, "states_at_fermi_level_per_eV_per_atom": 1.06, "unenhanced_sommerfeld_coefficient_mJ_per_K2_per_mol_of_atoms": 2.49, "density_g_per_cm3": 17.63, "volume_Å3_per_atom": 14.74, "magnetic_order": "none", "formation_energy_with_spin_orbit_eV_per_atom": -0.088, "band_gap_with_spin_orbit_eV": 0.0, "states_at_fermi_level_with_spin_orbit_per_eV_per_atom": 1.04, "dimensions_of_bonding": 3, "is_polar": false, "nearest_neighbours_Å": {"Pt–Cu": 2.72, "Pt–Pt": 2.72, "Pd–Pd": 2.74}, "neighbours": {"Pd": "4 Pd at 2.74 Å and 8 Pt (4 at 2.76 and 4 at 2.83 Å) [cuboctahedron]", "Pt1": "8 Pt at 2.72 Å and 4 Cu at 2.74 Å [cuboctahedron]", "Pt2": "6 Pt (2 at 2.72 and 4 at 2.74 Å), 2 Cu at 2.72 Å and 4 Pd (2 at 2.76 and 2 at 2.83 Å) [cuboctahedron]", "Cu": "12 Pt (8 at 2.72 and 4 at 2.74 Å) [cuboctahedron]"}, "shortest_distances_of_other_pairs_Å": {"Cu–Cu": 3.88, "Pd–Cu": 3.97}, "lowest_mixture_of_other_formulas": [{"formula": "Pt3Cu", "space_group": "Cmmm", "share_of_atoms": 0.5, "formation_energy_eV_per_atom": -0.141, "structure_is_from": "Alexandria"}, {"formula": "PdPt", "space_group": "R-3m", "share_of_atoms": 0.5, "formation_energy_eV_per_atom": -0.04, "structure_is_from": "the Materials Project"}], "energy_above_that_mixture_meV_per_atom": -5}, "notes_on_the_results": {"notes": ["The relaxed crystal is itself among the listed phases, one from Alexandria.", "No lower state came from starting with parallel or opposed spins."]}, "run_times": {"relaxation_and_ground_state": ["The learned potential PET-MAD, first guess at the structure, which DFT may not use (8 atoms): 13 s on 4 vCPUs (AMD EPYC).", "r²SCAN single point, 19 runs: from 8 s (8 atoms, 243 k-points, light settings) to 33 s (16 atoms, 196 k-points, spin-polarised, light settings) on 4 vCPUs (AMD EPYC), summing to 4.8 min.", "r²SCAN single point, 2 runs (16 atoms, spin-polarised, light settings): 15 s (200 k-points) and 25 s (288 k-points) on 16 vCPUs (AMD EPYC).", "r²SCAN relaxation (8 atoms, 400 k-points, 5 steps): 17 s on 4 vCPUs (AMD EPYC).", "r²SCAN single point with band energies (8 atoms, 400 k-points, bands at 172 k-points): 24 s on 4 vCPUs (AMD EPYC).", "r²SCAN single point with density of states (8 atoms, 144 k-points, 1,152-point k-mesh for the density of states): 15 s on 4 vCPUs (AMD EPYC).", "r²SCAN+SOC single point with density of states (8 atoms, 144 k-points, 1,152-point k-mesh for the density of states): 21 s on 16 vCPUs (AMD EPYC).", "Together these used 40 vCPU-minutes."]}}